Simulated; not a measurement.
{"formula": "Sr2ScF7", "space_group": "P2_1/c", "property": "elastic stiffness", "method": {"name": "r²SCAN, from the stresses under strains of about 1% with the atoms relaxed, at 0 K", "program": "dft", "known_error": "In our tests of r²SCAN on semiconductors and insulators without moments, the bulk modulus was typically 6% from the measured one (167 crystals), and the shear modulus 4%, mostly too high (57)."}, "notes": ["The constants are the independent ones, in Voigt's notation, with x along a and y in the plane of a and b.", "The first three moduli are a polycrystal's, as Hill's means of Reuss's and Voigt's bounds, and they give the sound speeds and the Debye temperature. The hydrostatic bulk modulus is a single crystal's, in the limit of zero pressure. The minimum conductivity is Cahill's estimate of what vibrations alone would carry in the same solid fully disordered, at high temperature, and isn't the crystal's.", "An elastically stable crystal can still have unstable vibrations.", "The remaining notes are on the crystal's structure and ground state.", "The gap of a halide in r²SCAN is typically 25 to 35% too narrow, by our tests."], "values": {"bulk_modulus_GPa": 77.2, "shear_modulus_GPa": 37.9, "young_modulus_GPa": 97.7, "poisson_ratio": 0.29, "elastically_stable": true, "elastic_constants_GPa": {"C11": 97.3, "C12": 55.4, "C13": 53.8, "C22": 136, "C23": 61.9, "C33": 130, "C44": 40.6, "C55": 44.6, "C66": 43.7, "C15": -2.0, "C25": -1.7, "C35": 2.8, "C46": 2.1}, "density_g_per_cm3": 4.31, "hydrostatic_bulk_modulus_GPa": 76.0, "bulk_modulus_bounds_GPa": [76.0, 78.5], "shear_modulus_bounds_GPa": [37.2, 38.6], "universal_anisotropy_index": 0.23, "bulk_over_shear_modulus": 2.04, "young_moduli_along_x_y_z_GPa": [66.6, 95.0, 90.9], "linear_compressibilities_along_x_y_z_per_TPa": [6.61, 3.07, 3.48], "longitudinal_sound_speed_km_per_s": 5.44, "transverse_sound_speed_km_per_s": 2.97, "mean_sound_speed_km_per_s": 3.31, "debye_temperature_K": 413, "minimum_lattice_thermal_conductivity_W_per_m_K": 1.1}, "structure": {"cell": {"a": 5.426, "b": 12.186, "c": 8.233, "beta": 90.52}, "sites": [["Sr", "4e", 0.2369, 0.0618, 0.3238], ["Sr", "4e", 0.2366, 0.7204, 0.4469], ["Sc", "4e", 0.2791, 0.1257, 0.7854], ["F", "4e", 0.0156, 0.2457, 0.3048], ["F", "4e", 0.0166, 0.1048, 0.5918], ["F", "4e", 0.2029, 0.5381, 0.2893], ["F", "4e", 0.2067, 0.138, 0.0275], ["F", "4e", 0.3808, 0.574, 0.6279], ["F", "4e", 0.4905, 0.2309, 0.2963], ["F", "4e", 0.4908, 0.1051, 0.5762]], "relaxed_in": "r²SCAN", "starting_structure": "a calculated one from the Materials Project"}, "ground_state": {"method": "r²SCAN", "program": "dft", "energy_above_hull_meV_per_atom": 0, "magnetic_order": "none"}, "run_times": {"this_property": ["r²SCAN relaxation in a fixed cell for the elastic constants, 9 runs (40 atoms, 36 k-points): from 19 s (1 step) to 56 s (5 steps) on 16 vCPUs (AMD EPYC), summing to 5.6 min."]}}